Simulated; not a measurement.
{"formula": "PaOSeI", "space_group": "R3m", "property": "spin–orbit splittings at the band edges", "method": {"name": "r²SCAN with spin–orbit coupling", "program": "dft", "known_error": "In our tests on 11 semiconductors with no atom heavier than tellurium, r²SCAN's split-off energies were typically 5% under the measured ones (in Carrier and Wei, arXiv:cond-mat/0403409), while its gaps are usually too narrow, and its spin splittings have had only one test against measurement (Sakano et al., arXiv:1205.3005)."}, "notes": ["The bands, and so the gap, were made self-consistent with spin–orbit coupling, with no atom moved.", "Coordinates of k are in the reciprocal axes of the conventional cell.", "The remaining notes are on the crystal's structure and ground state.", "Few compounds of Pa have been made, so a missing competing phase is likelier than usual.", "The ground state's two gaps alone don't show whether spin–orbit coupling has inverted the bands.", "Where empty 5f levels set the gap, that in r²SCAN+rVV10 can be far narrower than a hybrid functional's, and we haven't tested it against measurement.", "With spin–orbit coupling a gap in r²SCAN+rVV10 is usually too narrow, unless the bands are inverted, so it needn't be nearer the real one than the gap without."], "caution": "Some of these results are doubtful; see the notes after them.", "structure": {"cell": {"a": 3.88, "c": 22.337}, "sites": [["Pa", "3a", 0, 0, 0], ["O", "3a", 0, 0, 0.3254], ["Se", "3a", 0, 0, 0.7478], ["I", "3a", 0, 0, 0.5575]], "relaxed_in": "r²SCAN+rVV10", "starting_structure": "a calculated one from the Alexandria database"}, "values": {"r²SCAN_gap_without_the_coupling_eV": 0.94, "r²SCAN_gap_with_the_coupling_eV": 0.49, "valence_top_at": "Γ", "conduction_bottom_at": "near k = (0.33, 0.33, 0.25)", "valence_spin_splitting_meV": 0, "valence_spin_splitting_coefficient_α_eV_Å": 0.06, "conduction_spin_splitting_meV": 200}, "ground_state": {"method": "r²SCAN+rVV10", "program": "dft", "energy_above_hull_meV_per_atom": 0, "magnetic_order": "none"}, "notes_on_the_results": {"notes": ["In so narrow a gap the coupling may have inverted the bands, which this calculation doesn't check.", "r²SCAN's gap with the coupling, 0.49 eV, is well under HSE06's with spin–orbit coupling, 1.08, which can make the spin splittings many times too large.", "Without the coupling, neither edge is a threefold level that lies clear of the other bands, so no split-off energy is given.", "Spins at the valence edge: the band's two branches lie within 1 meV of each other. Near Γ they part by 2αk, with a linear coefficient α of 0.06 eV Å along [0 0 1] and next to nothing across it. The two branches carry next to no spin.", "Spins at the conduction edge: the band's two branches lie 205 meV apart, with their spins along [0 1 −3]. The edge is a valley away from the k-points at which time reversal makes them meet, so it has no linear coefficient. Of such points the band comes nearest to the edge at the zone-boundary point k = (0.5, 0, 0.5), 101 meV higher, near which its branches part by 2αk, with α of 0.27 eV Å along [0 1 0], 0.16 roughly along [2 1 0], and next to nothing at right angles to both."]}, "run_times": {"this_property": ["r²SCAN single point, 2 runs (4 atoms): 11 s (100 k-points) and 14 s (400 k-points) on 4 vCPUs (Intel Xeon).", "r²SCAN single point with band energies, 2 runs (4 atoms, 256 k-points): 10 s (bands at 25 k-points) and 15 s (bands at 151 k-points) on 4 vCPUs (Intel Xeon).", "r²SCAN+SOC single point with band energies (4 atoms, 196 k-points, with a search for the band edges over many further k-points): 10 s on 16 vCPUs (Intel Xeon).", "Together these used 6.0 vCPU-minutes."]}}